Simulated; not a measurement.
{"formula": "RaSrCl4", "space_group": "P4/mmm", "property": "electric field gradients and quadrupole couplings", "method": {"name": "r²SCAN+rVV10", "program": "dft", "known_error": "In our tests on 74 crystals, 83 quadrupole couplings of various elements lay typically 10% from the measured ones, and within 25% four times in five, though small ones can be far off."}, "notes": ["The gradients are for atoms at rest. Vzz is the tensor's principal value of largest size. A coupling is the size of eQVzz/h, for the isotope's tabulated quadrupole moment Q (Stone, IAEA, INDC(NDS)-0833, 2021).", "We haven't compared a gradient at Ra with measurement, so the known error doesn't cover it.", "The values leave out spin–orbit coupling.", "The remaining notes are on the crystal's structure and ground state.", "Nearly all the compounds of Ra from which the hull is built are copies of like elements' compounds, so a missing competing phase is likelier than usual.", "The gap of a halide in r²SCAN+rVV10 is typically 25 to 35% too narrow, by our tests."], "caution": "Some of these results are doubtful; see the notes after them.", "structure": {"cell": {"a": 5.08, "c": 7.294}, "sites": [["Ra", "1a", 0, 0, 0], ["Sr", "1d", 0.5, 0.5, 0.5], ["Cl", "4i", 0, 0.5, 0.2665]], "relaxed_in": "r²SCAN+rVV10", "starting_structure": "a guess, made by putting other elements into another crystal's structure, with its cell estimated from like compounds, by learned potentials and a fit to DFT's volumes"}, "values": {"sites": {"Ra": {"Vzz_1e21_V_per_m2": -7.82, "asymmetry": 0.0}, "Sr": {"Vzz_1e21_V_per_m2": 1.0, "asymmetry": 0.0, "isotope": "87Sr", "quadrupole_coupling_size_MHz": 7.41, "highest_NQR_line_MHz": 1.23}, "Cl": {"Vzz_1e21_V_per_m2": -1.64, "asymmetry": 0.89, "Vzz_axis": "at right angles to c", "isotope": "35Cl", "quadrupole_coupling_size_MHz": 3.24, "highest_NQR_line_MHz": 1.82}}}, "ground_state": {"method": "r²SCAN+rVV10", "program": "dft", "energy_above_hull_meV_per_atom": 31, "magnetic_order": "none"}, "notes_on_the_results": {"notes": ["By Löwdin's projections, Cl's p orbital along the axis of Vzz holds 1.84 electrons, and the two across it 1.83 each on average. These counts move charge from anions to cations, so they compare only between sites with like neighbours, and to about 0.03 electron. In our tests an imbalance of under 0.2 electron followed the gradient poorly.", "Where the asymmetry is near 1, Vzz's sign and axis say little."]}, "run_times": {"this_property": ["r²SCAN+rVV10 single point with electric field gradients (6 atoms, 192 k-points): 17 s on 4 vCPUs (Intel Xeon).", "r²SCAN+rVV10 single point (6 atoms, 192 k-points): 21 s on 4 vCPUs (Intel Xeon).", "Together these used 2.5 vCPU-minutes."]}}